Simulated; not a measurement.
{"formula": "Mg2AgZn2", "space_group": "C2/c", "property": "electric field gradients and quadrupole couplings", "method": {"name": "r²SCAN", "program": "dft", "known_error": "In our tests on 74 crystals, 83 quadrupole couplings of various elements lay typically 10% from the measured ones, and within 25% four times in five, though small ones can be far off."}, "notes": ["The gradients are for atoms at rest. Vzz is the tensor's principal value of largest size. A coupling is the size of eQVzz/h, for the isotope's tabulated quadrupole moment Q (Stone, IAEA, INDC(NDS)-0833, 2021)."], "caution": "Some of these results are doubtful; see the notes after them.", "values": {"sites": {"Mg": {"Vzz_1e21_V_per_m2": 0.37, "asymmetry": 0.75, "isotope": "25Mg", "quadrupole_coupling_size_MHz": 1.78, "highest_NQR_line_MHz": 0.492}, "Ag": {"Vzz_1e21_V_per_m2": -5.21, "asymmetry": 0.53}, "Zn": {"Vzz_1e21_V_per_m2": 4.7, "asymmetry": 0.15, "Vzz_axis": "at 86° to its shortest bond (to Zn)", "isotope": "67Zn", "quadrupole_coupling_size_MHz": 13.9, "highest_NQR_line_MHz": 4.14}}}, "structure": {"cell": {"a": 9.28, "b": 5.352, "c": 7.449, "beta": 109.18}, "sites": [["Mg", "8f", 0.1674, 0.1296, 0.1415], ["Ag", "4e", 0, 0.7404, 0.25], ["Zn", "8f", 0.1199, 0.3565, 0.4775]], "relaxed_in": "r²SCAN", "starting_structure": "a calculated one from the Alexandria database"}, "ground_state": {"method": "r²SCAN", "program": "dft", "energy_above_hull_meV_per_atom": 74, "magnetic_order": "none"}, "notes_on_the_results": {"notes": ["At Mg and Ag, a coarser mesh of k-points may change the gradient by up to a quarter, or by 0.04 × 10²¹ V/m² where it is small."]}, "run_times": {"this_property": ["r²SCAN single point with electric field gradients, 2 runs (10 atoms): 17 s (1,152 k-points) and 33 s (2,250 k-points) on 16 vCPUs (AMD EPYC)."]}}